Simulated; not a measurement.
{"formula": "ZnMnIn4S8", "space_group": "Cm", "property": "band gap and magnetic moments under pressure", "method": {"name": "r²SCAN+rVV10, from cells of slightly less and more volume with the shape and atoms relaxed, at 0 K", "program": "dft", "known_error": "In our tests of r²SCAN on nine mostly stiff crystals without moments, the gap's dE/d ln V was on average 1.0 eV from the measured one and its dE/dP 7 meV per GPa, though a soft crystal's error per GPa can be many times that, and those tests say nothing of a magnet's slopes."}, "notes": ["Its molecules, chains or layers are only weakly bound to one another, so the modulus, and any slope per GPa, is rough.", "The remaining notes are on the crystal's structure and ground state.", "Without a U, the gap in r²SCAN+rVV10 of a compound with moments on an open d shell can be several times too narrow.", "r²SCAN+rVV10 can choose the wrong magnetic order, or give one to a crystal that really has none."], "values": {"gap_slope_with_pressure_meV_per_GPa": 36.2, "gap_slope_with_log_volume_eV": -1.57, "least_direct_gap_slope_with_log_volume_eV": -1.57, "log_moment_slope_with_log_volume": 0.07, "hydrostatic_bulk_modulus_GPa": 43.4}, "structure": {"cell": {"a": 24.998, "b": 3.879, "c": 6.701, "beta": 95.28}, "sites": [["Zn", "2a", 0, 0, 0], ["Mn", "2a", 0.1474, 0, 0.3855], ["In", "2a", 0.3007, 0, 0.7715], ["In", "2a", 0.4986, 0, 0.5113], ["In", "2a", 0.6453, 0, 0.8917], ["In", "2a", 0.7997, 0, 0.2678], ["S", "2a", 0.0945, 0, 0.0434], ["S", "2a", 0.2037, 0, 0.7354], ["S", "2a", 0.344, 0, 0.4513], ["S", "2a", 0.4657, 0, 0.8435], ["S", "2a", 0.5982, 0, 0.5323], ["S", "2a", 0.7033, 0, 0.2445], ["S", "2a", 0.8449, 0, 0.9515], ["S", "2a", 0.9632, 0, 0.3121]], "relaxed_in": "r²SCAN+rVV10", "starting_structure": "a calculated one from the Materials Project"}, "ground_state": {"method": "r²SCAN+rVV10", "program": "dft", "energy_above_hull_meV_per_atom": 37, "band_gap_eV": 0.85, "magnetic_order": "antiferromagnetic"}, "notes_on_the_results": {"notes": ["With 2% less and more volume (steps of 0.02 in ln V), and the shape and atoms relaxed, in the same magnetic order, the pressure changes by +0.97 and −0.76 GPa, which is a bulk modulus of 43.4 GPa. Each 1% of volume changes a by 0.56%, b by 0.21% and c by 0.22%, and the angles too.", "The r²SCAN+rVV10 gap changes by +33 meV when squeezed and by −30 meV when stretched, so dE/d ln V is −1.57 eV and dE/dP is 36.2 meV per GPa.", "The least direct gap changes by +33 meV when squeezed and by −30 meV when stretched, so its dE/d ln V is −1.57 eV and its dE/dP is 36.1 meV per GPa.", "The integral of the spin density's size, which is 0.35 μB per atom, changes by −0.15% when squeezed and by +0.13% when stretched, so d ln m/d ln V is 0.07."]}, "run_times": {"this_property": ["r²SCAN+rVV10 relaxation in a fixed cell, 11 runs (28 atoms, 60 k-points, spin-polarised): from 83 s (3 steps) to 2.2 min (6 steps) on 16 vCPUs (AMD EPYC), summing to 20 min.", "r²SCAN+rVV10 single point with band energies, 3 runs (28 atoms, 60 k-points, bands at 50 k-points, spin-polarised): 74 to 97 s each on 16 vCPUs (AMD EPYC), summing to 4.1 min.", "Together these used 6.5 vCPU-hours."]}}